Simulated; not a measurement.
{"formula": "IrPt3Sn4", "space_group": "P2/m", "property": "electric field gradients and quadrupole couplings", "method": {"name": "r²SCAN", "program": "dft", "known_error": "These runs use's own PAW data, which differ from the ground state's."}, "notes": ["The gradients are for atoms at rest. Vzz is the tensor's principal value of largest size. A coupling is the size of eQVzz/h, for the isotope's tabulated quadrupole moment Q (Stone, IAEA, INDC(NDS)-0833, 2021). A site's number counts its element's sites in the structure's order.", "Spin–orbit coupling is left out, which can move the gradients at and beside Ir, Pt and Sn. In our tests it moved some heavy elements' by next to nothing, and Bi's in Bi₂Se₃ by over half."], "caution": "Some of these results are doubtful; see the notes after them.", "values": {"sites": {"Ir": {"Vzz_1e21_V_per_m2": -20.2, "asymmetry": 0.21, "Vzz_axis": "along a (towards a neighbouring Pt)", "isotope": "191Ir", "quadrupole_coupling_size_MHz": 399, "highest_NQR_line_MHz": 201}, "Pt1": {"Vzz_1e21_V_per_m2": -29.8, "asymmetry": 0.02}, "Pt2": {"Vzz_1e21_V_per_m2": -23.4, "asymmetry": 0.08}, "Pt3": {"Vzz_1e21_V_per_m2": -19.7, "asymmetry": 0.12}, "Sn1": {"Vzz_1e21_V_per_m2": -7.8, "asymmetry": 0.89}, "Sn2": {"Vzz_1e21_V_per_m2": 8.01, "asymmetry": 0.7}}}, "structure": {"cell": {"a": 5.518, "b": 4.09, "c": 7.115, "beta": 90.07}, "sites": [["Ir", "1a", 0, 0, 0], ["Pt", "1d", 0.5, 0, 0], ["Pt", "1f", 0, 0.5, 0.5], ["Pt", "1h", 0.5, 0.5, 0.5], ["Sn", "2m", 0.2475, 0, 0.3287], ["Sn", "2n", 0.2428, 0.5, 0.8369]], "relaxed_in": "r²SCAN", "starting_structure": "a guess, made by putting other elements into another crystal's structure, and relaxing or resizing it with learned potentials"}, "ground_state": {"method": "r²SCAN", "program": "dft", "energy_above_hull_meV_per_atom": 0, "magnetic_order": "none"}, "notes_on_the_results": {"notes": ["By Löwdin's projections in the DFT code, Ir's d orbitals hold 8.23 electrons, and dxy + dx²−y² − (dxz + dyz)/2 − dz² is +0.14, with z along the axis of Vzz. These counts move charge from anions to cations, so they compare only between sites with like neighbours, and to about 0.03 electron. A positive imbalance makes Vzz more positive, but uneven p orbitals, which aren't counted, often outweigh it.", "The gradient at Pt1, Pt2 and Pt3 is what is left of large parts that cancel.", "The gradient at Ir is less sure than the known error says.", "At Pt1, Pt2, Pt3, Sn1 and Sn2, a coarser mesh of k-points may change the gradient by up to a quarter, or by 0.04 × 10²¹ V/m² where it is small.", "We haven't compared a gradient at Pt1, Pt2 and Pt3 with measurement, so the known error doesn't cover it.", "Where the asymmetry is near 1, Vzz's sign and axis say little."]}, "run_times": {"this_property": ["r²SCAN single point with electric field gradients (8 atoms, 2,376 k-points): 40 s on 16 vCPUs (Intel Xeon).", "r²SCAN single point with electric field gradients on a coarser k-mesh as a check (8 atoms, 1,176 k-points): 2.3 min on 4 vCPUs (Intel Xeon).", "r²SCAN single point (8 atoms, 540 k-points): 14 s on 16 vCPUs (AMD EPYC).", "Together these used 24 vCPU-minutes."]}}